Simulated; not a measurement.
{"formula": "Sr2I3Br", "space_group": "C2/m", "property": "Bader charges", "method": {"name": "r²SCAN+rVV10, with Bader's analysis of the density", "program": "our DFT code", "known_error": "In our tests on over 100 crystals, our DFT code's and VASP's mean charges of an element differed by 0.01 e in the median, and by about 0.3 e at most, in perchlorates, where our DFT code's match a calculation with all the electrons."}, "notes": ["A Bader charge is not an oxidation state: in a salt it's usually smaller, and in an alloy it also counts how the atoms share the space.", "Our own script averages the atoms' charges, and gives any maximum of the density on a bond between two like atoms of a non-metal or metalloid to those atoms.", "The values leave out spin–orbit coupling.", "The remaining notes are on the crystal's structure and ground state.", "The gap of a halide in r²SCAN+rVV10 is typically 25 to 35% too narrow, by our tests.", "With spin–orbit coupling a gap in r²SCAN+rVV10 is usually too narrow, so it needn't be nearer the real one than the gap without."], "values": {"mean_charges_e": {"Sr": 1.57, "I": -0.77, "Br": -0.83}, "mean_basin_volumes_Å3": {"Sr": 20.3, "I": 54.5, "Br": 38.9}}, "structure": {"cell": {"a": 18.447, "b": 4.862, "c": 12.352, "beta": 116.01}, "sites": [["Sr", "4i", 0.112, 0, 0.4258], ["Sr", "4i", 0.357, 0, 0.1696], ["I", "4i", 0.1577, 0, 0.0188], ["I", "4i", 0.2796, 0, 0.3857], ["I", "4i", 0.4471, 0, 0.7732], ["Br", "4i", 0.0734, 0, 0.6546]], "relaxed_in": "r²SCAN+rVV10", "starting_structure": "a calculated one from the Alexandria database"}, "ground_state": {"method": "r²SCAN+rVV10", "program": "our DFT code", "energy_above_hull_meV_per_atom": 25, "magnetic_order": "none"}, "notes_on_the_results": {"notes": ["The basins leave out 2% of the cell, where the density is under 0.001 electrons per bohr³."]}, "run_times": {"this_property": ["Our DFT code, r²SCAN+rVV10 single point with Bader charges (12 atoms, 96 k-points): 22 s on 16 vCPUs (AMD EPYC)."]}}